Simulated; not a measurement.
{"formula": "BiCu2InSe4", "space_group": "I-42m", "property": "refractive index and optical absorption", "method": {"name": "r²SCAN with spin–orbit coupling, by independent particles, with the shift that would give HSE06's gap without the coupling, and without excitons, local fields or phonons", "program": "dft", "known_error": "In our tests it missed 15 measured gaps of compounds of Tl, Pb or Bi by 0.4 eV on average, mostly too low, and eight refractive indices were 4% too high."}, "notes": ["Each transition is smeared by 0.1 eV, which limits how well an onset is placed.", "The remaining notes are on the crystal's structure and ground state.", "r²SCAN+rVV10 puts Cu's and Ag's filled d levels too high, so such a compound's gap is typically 0.6 to 1.1 eV too narrow, and can close.", "With spin–orbit coupling a gap in r²SCAN+rVV10 is usually too narrow, so it needn't be nearer the real one than the gap without."], "values": {"refractive_index_at_long_wavelengths": 3.3, "electronic_permittivity": 10.9, "refractive_index_at_589_nm": 3.37, "refractive_index_at_589_nm_by_polarisation": {"across c": 3.14, "along c": 3.79}, "birefringence_at_long_wavelengths": 0.096, "birefringence_at_589_nm": 0.651, "abbe_number": null, "onset_of_direct_absorption_at_1_per_μm_eV": 1.25, "onset_above_band_gap_eV": 0.35, "onset_of_direct_absorption_at_10_per_μm_eV": 1.53, "direct_absorption_at_589_nm_per_μm": 22, "efficiency_of_an_ideal_solar_cell_0.5_μm_thick_by_direct_absorption_percent": 20.9}, "structure": {"cell": {"a": 5.967, "c": 11.597}, "sites": [["Bi", "2a", 0, 0, 0], ["Cu", "4d", 0, 0.5, 0.25], ["In", "2b", 0, 0, 0.5], ["Se", "8i", 0.233, 0.233, 0.3522]], "relaxed_in": "r²SCAN+rVV10", "starting_structure": "a calculated one from the Alexandria database"}, "ground_state": {"method": "r²SCAN+rVV10", "program": "dft", "energy_above_hull_meV_per_atom": 90, "magnetic_order": "none"}, "notes_on_the_results": {"notes": ["Every transition is moved up by 0.55 eV, which without the coupling would make the least direct gap 1.66 eV, as in HSE06. The coupling narrows r²SCAN's least direct gap by 0.41 eV, to 0.70 eV, which the shift makes 1.25 eV. It narrows r²SCAN's band gap by 0.39 eV, and the same change turns the 1.29 eV in HSE06 into 0.90 eV.", "Up to 8 eV, the mean ε₂, smoothed by 0.1 eV, has peaks of 9.5 at 1.8 eV, 8.5 at 2.6 eV and 9.6 at 4.9 eV.", "Light of 589 nm lies above the direct gap, so the index there is the real part of a complex one, which we haven't tested and which can change fast with the wavelength. The mean index doesn't rise from 656 nm to 486, where it is 3.25 and 3.25, so it has no Abbe number.", "Sunlight (AM1.5G) offers 52.1 mA/cm² above the band gap of 0.90 eV, of which a film 500 nm thick on a mirror, with no reflection at its front, absorbs 37.6 by direct transitions. With only the radiative loss of a perfect absorber with that gap, a film's efficiency would be 20.9%. With so indirect a gap a real film also absorbs with a phonon's help, as silicon does, and could be far more efficient.", "Without the coupling, by the same functional and shift, absorption would reach 1 per μm at 1.66 eV, which is 0.37 eV above its band gap of 1.29 eV; at 589 nm the absorption would be 16 per μm and the index 4.02; a film's efficiency would be 21.2%."]}, "run_times": {"this_property": ["r²SCAN single point, 2 runs (8 atoms): 8 s (75 k-points) and 13 s (200 k-points) on 4 vCPUs (AMD EPYC).", "r²SCAN single point with band energies, 3 runs (8 atoms, 147 k-points): from 12 s (bands at 11 k-points) to 21 s (bands at 70 k-points) on 4 vCPUs (AMD EPYC), summing to 47 s.", "HSE06 single point with band energies (8 atoms, 75 k-points, bands at 8 k-points): 26 s on 16 vCPUs (AMD EPYC).", "HSE06 single point (8 atoms, 75 k-points): 18 s on 16 vCPUs (AMD EPYC).", "r²SCAN+SOC single point with band energies (8 atoms, 75 k-points, with a search for the band edges over many further k-points): 13 s on 16 vCPUs (AMD EPYC).", "r²SCAN+SOC ground state and band symmetries (8 atoms, 6×6×6 k-mesh): 53 s on 16 vCPUs (AMD EPYC).", "r²SCAN+SOC single point with independent-particle optics (8 atoms, 245 k-points, 6,615-point k-mesh for the optics, 206 bands): 9.5 min on 16 vCPUs (AMD EPYC).", "r²SCAN single point with independent-particle optics (8 atoms, 245 k-points, 6,615-point k-mesh for the optics, 103 bands): 1.7 min on 16 vCPUs (AMD EPYC).", "r²SCAN single point with independent-particle optics (8 atoms, 147 k-points, 103 bands, k·p interpolation between the k-points): 45 s on 4 vCPUs (AMD EPYC).", "Together these used 3.6 vCPU-hours."]}}